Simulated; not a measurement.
{"formula": "BaO", "space_group": "P6_3/m", "property": "Bader charges", "method": {"name": "r²SCAN+rVV10, with Bader's analysis of the density", "program": "our DFT code", "known_error": "In our tests on over 100 crystals, our DFT code's and VASP's mean charges of an element differed by 0.01 e in the median, and by about 0.3 e at most, in perchlorates, where our DFT code's match a calculation with all the electrons."}, "notes": ["A Bader charge is not an oxidation state: in a salt it's usually smaller, and in an alloy it also counts how the atoms share the space.", "Our own script averages the atoms' charges, and gives any maximum of the density on a bond between two like atoms of a non-metal or metalloid to those atoms.", "The remaining notes are on the crystal's structure and ground state.", "The gap in r²SCAN+rVV10 is typically 20 to 30% too narrow, by our tests."], "structure": {"cell": {"a": 9.959, "c": 4.404}, "sites": [["Ba", "6h", 0.0792, 0.4036, 0.25], ["O", "6h", 0.0738, 0.6576, 0.25]], "relaxed_in": "r²SCAN+rVV10", "starting_structure": "a calculated one from the Alexandria database"}, "values": {"mean_charges_e": {"Ba": 1.47, "O": -1.47}, "mean_basin_volumes_Å3": {"Ba": 31.2, "O": 22.6}}, "ground_state": {"method": "r²SCAN+rVV10", "program": "our DFT code", "energy_above_hull_meV_per_atom": 211, "magnetic_order": "none"}, "notes_on_the_results": {"notes": ["The basins leave out 15% of the cell, where the density is under 0.001 electrons per bohr³.", "The remaining notes are on the crystal's structure and ground state.", "The crystal lies 211 meV per atom above another structure of this formula, a measured one (COD 9008599) in space group Fm-3m."]}, "run_times": {"this_property": ["Our DFT code, r²SCAN+rVV10 single point with Bader charges (12 atoms, 144 k-points): 49 s on 4 vCPUs (Intel Xeon)."]}}